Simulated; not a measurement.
{"formula": "C3H8N4O2", "space_group": "P2_1/c", "property": "band gap", "method": {"name": "HSE06, without phonons or spin–orbit coupling, but for the values that name the coupling", "program": "dft", "known_error": "In our tests on crystals of molecules or rare-gas atoms, HSE06's gap was 2 to 4.6 eV narrower than our G₀W₀'s and 3.8 narrower than one measured band gap, though 0.3 above one edge of absorption."}, "notes": ["HSE06's band edges were sought on its k-mesh, at points where the ground state's bands lie at or near their edges, and where its own levels pointed to a narrower gap. So a place that symmetry doesn't fix is usually taken from those bands, and is only rough.", "Coordinates of k are in the reciprocal axes of the conventional cell."], "caution": "The crystal's structure or ground state is in some doubt; see the notes after the results.", "values": {"band_gap_eV": 4.47, "gap_type": "indirect, but nearly direct", "valence_top_at": "near k = (0.49, 0.08, −0.55)", "conduction_bottom_at": "near k = (0.46, 0, −0.67)", "least_direct_gap_eV": 4.49, "least_direct_gap_at": "near k = (0.48, 0, −0.61)", "band_gap_with_spin_orbit_eV": 4.47}, "structure": {"cell": {"a": 4.004, "b": 15.74, "c": 9.497, "beta": 108.57}, "sites": [["C", "4e", 0.1683, 0.0988, 0.399], ["C", "4e", 0.2491, 0.0716, 0.2596], ["C", "4e", 0.2129, 0.6241, 0.4625], ["H", "4e", 0.1006, 0.2224, 0.1526], ["H", "4e", 0.0327, 0.1599, 0.3826], ["H", "4e", 0.0037, 0.0518, 0.4295], ["H", "4e", 0.1904, 0.5046, 0.3886], ["H", "4e", 0.2233, 0.7462, 0.5163], ["H", "4e", 0.3836, 0.0104, 0.2767], ["H", "4e", 0.4248, 0.1173, 0.2329], ["H", "4e", 0.4125, 0.1057, 0.4917], ["O", "4e", 0.0593, 0.121, 0.7243], ["O", "4e", 0.426, 0.225, 0.8067], ["N", "4e", 0.0618, 0.5617, 0.3697], ["N", "4e", 0.088, 0.7027, 0.4421], ["N", "4e", 0.327, 0.1499, 0.8178], ["N", "4e", 0.4973, 0.0972, 0.9251]], "relaxed_in": "r²SCAN+rVV10", "starting_structure": "a measured one from the Crystallography Open Database"}, "ground_state": {"method": "r²SCAN+rVV10", "program": "dft", "energy_above_hull_meV_per_atom": 324, "band_gap_eV": 3.46, "magnetic_order": "none"}, "notes_on_the_results": {"notes": ["At their nearest, the two edges' k-points lie 0.12 Å⁻¹ apart.", "Spin–orbit coupling doesn't change the gap in r²SCAN on this structure, and so is taken not to change HSE06's.", "The remaining notes are on the crystal's structure and ground state.", "Its volume ends 8% smaller and its cell's a ends 7% shorter than in the measured structure from which it began. The calculation leaves out thermal and zero-point expansion."]}, "run_times": {"this_property": ["HSE06 single point with band energies (68 atoms, 10 k-points, bands at 9 k-points): 54 s on 16 vCPUs (Intel Xeon).", "r²SCAN single point, 2 runs (68 atoms): 9 s (16 k-points) and 28 s (72 k-points) on 16 vCPUs (Intel Xeon).", "r²SCAN single point with band energies, 3 runs (68 atoms, 16 k-points): from 14 s (bands at 20 k-points) to 39 s (bands at 57 k-points) on 16 vCPUs (Intel Xeon), summing to 74 s.", "r²SCAN+SOC single point with band energies (68 atoms, 16 k-points, with a search for the band edges over many further k-points): 37 s on 16 vCPUs (Intel Xeon).", "Together these used 54 vCPU-minutes.", "Of these, the runs added for a study of the band edges with spin–orbit coupling (methods run: r²SCAN, r²SCAN+SOC) used 39 vCPU-minutes.", "A calculation may also rest on runs that weren't added for it."]}}